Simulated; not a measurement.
{"series": "added O, on bare NiAl(110)", "what_changes": "the coverage", "about": "These values are gathered from the members' own records, and the series may have further members that aren't given here. A pair of members is compared in the methods that have both. The methods disagree on it if two put it in opposite orders, each by more than any stated margin, and it's otherwise too close to tell if one is within that margin. Signs are counted likewise. A percentage is null where the mean size is within the margin. Agreement between methods doesn't show that they're right.", "quantities": [{"quantity": "the mean energy of 1/2 O₂(g) → O(surface), in eV", "methods_and_checks": ["r²SCAN+rVV10, on the lowest structures that a search on learned potentials and DFT's relaxations found. A mean or a change counts from the starting surface. RPBE and rev-vdW-DF2 are single points on the r²SCAN+rVV10 structures and lattice, and of those only rev-vdW-DF2 has dispersion. The cell keeps the untreated lattice, so a modified layer can be strained. Energies have no zero-point, thermal or spin–orbit terms, and none is a barrier. Against measurements, r²SCAN+rVV10 overbound atoms on metals by a mean 12% of their bonds (28% for halogens), where RPBE erred by 5%, and its shifts of levels were off by 38%. Both missed our marks."], "members": [{"member": "1.1 per nm², or 1/8 for each (1×1) cell of the unreconstructed face", "note": "The added atoms lie on the surface, and break none of its back bonds.", "r²SCAN+rVV10": -3.28, "RPBE": -2.67, "rev-vdW-DF2": -3.18}, {"member": "4.3 per nm², or 1/2 for each (1×1) cell of the unreconstructed face", "note": "The added atoms lie on the surface, and break none of its back bonds.", "r²SCAN+rVV10": -3.67, "RPBE": -2.97, "rev-vdW-DF2": -3.52}, {"member": "8.7 per nm², or 1 for each (1×1) cell of the unreconstructed face", "note": "Back bonds broken in the cell: 44. Added atoms that lie beneath a neighbour: 4. Atoms other than H, N, O, S and halogens that lie over 1.2 Å from the starting places that they best match: 4 Al (up to 4.5 Å; 4 lifted by over 1.5 Å, and at most 4.3) and 4 Ni (up to 4.8 Å). With so many moved, another matching of the atoms could give far fewer broken and new bonds. New bonds among the surface's own atoms: 23 Ni–Ni and 2 Al–Ni.", "r²SCAN+rVV10": -3.85, "RPBE": -3.24, "rev-vdW-DF2": -3.77}, {"member": "13.0 per nm², or 3/2 for each (1×1) cell of the unreconstructed face", "note": "Back bonds broken in the cell: 52. Added atoms that lie beneath a neighbour: 6. Atoms other than H, N, O, S and halogens that lie over 1.2 Å from the starting places that they best match: 6 Al (up to 4.8 Å; 5 lifted by over 1.5 Å, and at most 4.5) and 4 Ni (up to 4.8 Å). With so many moved, another matching of the atoms could give far fewer broken and new bonds. New bonds among the surface's own atoms: 24 Ni–Ni. Its own record lists a doubt.", "r²SCAN+rVV10": -4.08, "RPBE": -3.45, "rev-vdW-DF2": -3.97}, {"member": "17.3 per nm², or 2 for each (1×1) cell of the unreconstructed face", "note": "Back bonds broken in the cell: 76. Added atoms that lie beneath a neighbour: 8. Atoms other than H, N, O, S and halogens that lie over 1.2 Å from the starting places that they best match: 12 Al (up to 2.5 Å; 12 lifted by over 1.5 Å, and at most 2.2) and 8 Ni (up to 2.4 Å). With so many moved, another matching of the atoms could give far fewer broken and new bonds. New bonds among the surface's own atoms: 36 Ni–Ni and 4 Al–Ni. Its own record lists a doubt.", "r²SCAN+rVV10": -4.17, "RPBE": -3.5, "rev-vdW-DF2": -4.07}, {"member": "26.0 per nm², or 3 for each (1×1) cell of the unreconstructed face", "note": "Back bonds broken in the cell: 94. Added atoms that lie beneath a neighbour: 15. Atoms other than H, N, O, S and halogens that lie over 1.2 Å from the starting places that they best match: 14 Al (up to 6.0 Å; 8 lifted by over 1.5 Å, and at most 5.8) and 8 Ni (up to 2.6 Å). With so many moved, another matching of the atoms could give far fewer broken and new bonds. New bonds among the surface's own atoms: 34 Ni–Ni and 1 Al–Ni. Its own record lists a doubt.", "r²SCAN+rVV10": -4.15, "RPBE": -3.4, "rev-vdW-DF2": -3.96}], "agreement": {"margin": 0.03, "all methods": {"on_each_member's_sign": {"agree": 6, "disagree": 0}, "on_each_pair's_order": {"agree": 13, "disagree": 1, "too_close_to_tell": 1}}, "RPBE against r²SCAN+rVV10": {"on_each_member's_sign": {"agree": 6, "disagree": 0}, "on_each_pair's_order": {"agree": 13, "disagree": 1, "too_close_to_tell": 1}, "mean_difference": 0.662, "mean_absolute_difference_as_percent_of_the_mean_size": 17.1, "mean_absolute_difference_in_changes_between_members_as_percent_of_their_mean_size": 16.5}, "rev-vdW-DF2 against r²SCAN+rVV10": {"on_each_member's_sign": {"agree": 6, "disagree": 0}, "on_each_pair's_order": {"agree": 13, "disagree": 0, "too_close_to_tell": 2}, "mean_difference": 0.122, "mean_absolute_difference_as_percent_of_the_mean_size": 3.1, "mean_absolute_difference_in_changes_between_members_as_percent_of_their_mean_size": 11.6}}}, {"quantity": "the change of the work function, in eV", "methods_and_checks": [{"for": ["1.1 per nm², or 1/8 for each (1×1) cell of the unreconstructed face", "4.3 per nm², or 1/2 for each (1×1) cell of the unreconstructed face"], "about": "r²SCAN+rVV10, on the lowest structures that a search on learned potentials and DFT's relaxations found. A mean or a change counts from the starting surface. RPBE and rev-vdW-DF2 are single points on the r²SCAN+rVV10 structures and lattice, and of those only rev-vdW-DF2 has dispersion. The cell keeps the untreated lattice, so a modified layer can be strained. Energies have no zero-point, thermal or spin–orbit terms, and none is a barrier. Against measurements, r²SCAN+rVV10 overbound atoms on metals by a mean 12% of their bonds (28% for halogens), where RPBE erred by 5%, and its shifts of levels were off by 38%. Both missed our marks."}, {"for": ["8.7 per nm², or 1 for each (1×1) cell of the unreconstructed face", "13.0 per nm², or 3/2 for each (1×1) cell of the unreconstructed face", "17.3 per nm², or 2 for each (1×1) cell of the unreconstructed face", "26.0 per nm², or 3 for each (1×1) cell of the unreconstructed face"], "about": "r²SCAN+rVV10, on the lowest structures that a search on learned potentials and DFT's relaxations found. A mean or a change counts from the starting surface. RPBE and rev-vdW-DF2 are single points on the r²SCAN+rVV10 structures and lattice, and of those only rev-vdW-DF2 has dispersion. The cell keeps the untreated lattice, so a modified layer can be strained. Energies have no zero-point, thermal or spin–orbit terms, and none is a barrier. Against measurements, r²SCAN+rVV10 overbound atoms on metals by a mean 12% of their bonds (28% for halogens), where RPBE erred by 5%, and its shifts of levels were off by 38%. Both missed our marks. A rebuilt layer's shift of levels depends on the structure that its search ended in, which all the methods share. In 76 such layers a second search moved it by a mean 22% (0.24 eV) in r²SCAN+rVV10, and by up to 2 eV, with a change of sign. It moved 78 plain overlayers' shifts by a mean 4%, and seven of those by 0.05 to 0.5 eV."}], "members": [{"member": "1.1 per nm², or 1/8 for each (1×1) cell of the unreconstructed face", "r²SCAN+rVV10": 0.05, "RPBE": 0.06, "rev-vdW-DF2": 0.07}, {"member": "4.3 per nm², or 1/2 for each (1×1) cell of the unreconstructed face", "r²SCAN+rVV10": 0.27, "RPBE": 0.25, "rev-vdW-DF2": 0.3}, {"member": "8.7 per nm², or 1 for each (1×1) cell of the unreconstructed face", "r²SCAN+rVV10": 0.62, "RPBE": 0.64, "rev-vdW-DF2": 0.71}, {"member": "13.0 per nm², or 3/2 for each (1×1) cell of the unreconstructed face", "note": "Its own record lists a doubt.", "r²SCAN+rVV10": 0.0, "RPBE": 0.02, "rev-vdW-DF2": 0.1}, {"member": "17.3 per nm², or 2 for each (1×1) cell of the unreconstructed face", "note": "Its own record lists a doubt.", "r²SCAN+rVV10": 1.29, "RPBE": 1.23, "rev-vdW-DF2": 1.32}, {"member": "26.0 per nm², or 3 for each (1×1) cell of the unreconstructed face", "note": "Its own record lists a doubt.", "r²SCAN+rVV10": 1.14, "RPBE": 1.11, "rev-vdW-DF2": 1.25}], "agreement": {"margin": 0.03, "all methods": {"on_each_member's_sign": {"agree": 5, "disagree": 0, "too_close_to_tell": 1}, "on_each_pair's_order": {"agree": 14, "disagree": 0, "too_close_to_tell": 1}}, "RPBE against r²SCAN+rVV10": {"on_each_member's_sign": {"agree": 5, "disagree": 0, "too_close_to_tell": 1}, "on_each_pair's_order": {"agree": 15, "disagree": 0}, "mean_difference": -0.01, "mean_absolute_difference_as_percent_of_the_mean_size": 4.7, "mean_absolute_difference_in_changes_between_members_as_percent_of_their_mean_size": 5.8}, "rev-vdW-DF2 against r²SCAN+rVV10": {"on_each_member's_sign": {"agree": 5, "disagree": 0, "too_close_to_tell": 1}, "on_each_pair's_order": {"agree": 14, "disagree": 0, "too_close_to_tell": 1}, "mean_difference": 0.0633, "mean_absolute_difference_as_percent_of_the_mean_size": 11.3, "mean_absolute_difference_in_changes_between_members_as_percent_of_their_mean_size": 7.1}}}, {"quantity": "the energy to take off Ni(g), in eV", "methods_and_checks": ["r²SCAN+rVV10. Each value is one local removal from the lowest structure that a search found, with ligands from within 5 Å. What stays behind was only relaxed, so a value is an upper bound, and can jump by several eV between members with the atom that was within reach and how well its hole heals. All the methods share those structures, so their agreement doesn't make such a jump a trend in etching. None has been checked against a measurement. RPBE and rev-vdW-DF2 are single points on the r²SCAN+rVV10 structures and lattice, and of those only rev-vdW-DF2 has dispersion. The cell keeps the untreated lattice, so a modified layer can be strained. Energies have no zero-point, thermal or spin–orbit terms, and none is a barrier."], "members": [{"member": "1.1 per nm², or 1/8 for each (1×1) cell of the unreconstructed face", "note": "Bonds cut: 6 Al–Ni and 1 Ni–O.", "r²SCAN+rVV10": 5.32, "RPBE": 4.66, "rev-vdW-DF2": 5.4}, {"member": "4.3 per nm², or 1/2 for each (1×1) cell of the unreconstructed face", "note": "Bonds cut: 1 Ni–Ni, 6 Al–Ni and 1 Ni–O.", "r²SCAN+rVV10": 5.51, "RPBE": 4.79, "rev-vdW-DF2": 5.6}, {"member": "13.0 per nm², or 3/2 for each (1×1) cell of the unreconstructed face", "note": "Bonds cut: 3 Al–Ni, 4 Ni–Ni and 1 Ni–O. Its own record lists a doubt.", "r²SCAN+rVV10": 4.9, "RPBE": 4.14, "rev-vdW-DF2": 4.94}, {"member": "26.0 per nm², or 3 for each (1×1) cell of the unreconstructed face", "note": "Bonds cut: 5 Ni–Ni, 2 Al–Ni and 1 Ni–O. Its own record lists a doubt.", "r²SCAN+rVV10": 5.43, "RPBE": 4.61, "rev-vdW-DF2": 5.52}], "agreement": {"margin": 0.03, "all methods": {"on_each_member's_sign": {"agree": 4, "disagree": 0}, "on_each_pair's_order": {"agree": 5, "disagree": 1}}, "RPBE against r²SCAN+rVV10": {"on_each_member's_sign": {"agree": 4, "disagree": 0}, "on_each_pair's_order": {"agree": 5, "disagree": 1}, "mean_difference": -0.74, "mean_absolute_difference_as_percent_of_the_mean_size": 14.0, "mean_absolute_difference_in_changes_between_members_as_percent_of_their_mean_size": 26.8}, "rev-vdW-DF2 against r²SCAN+rVV10": {"on_each_member's_sign": {"agree": 4, "disagree": 0}, "on_each_pair's_order": {"agree": 6, "disagree": 0}, "mean_difference": 0.075, "mean_absolute_difference_as_percent_of_the_mean_size": 1.4, "mean_absolute_difference_in_changes_between_members_as_percent_of_their_mean_size": 8.2}}}, {"quantity": "the energy to take off NiO(g), in eV", "methods_and_checks": ["r²SCAN+rVV10. Each value is one local removal from the lowest structure that a search found, with ligands from within 5 Å. What stays behind was only relaxed, so a value is an upper bound, and can jump by several eV between members with the atom that was within reach and how well its hole heals. All the methods share those structures, so their agreement doesn't make such a jump a trend in etching. None has been checked against a measurement. RPBE and rev-vdW-DF2 are single points on the r²SCAN+rVV10 structures and lattice, and of those only rev-vdW-DF2 has dispersion. The cell keeps the untreated lattice, so a modified layer can be strained. Energies have no zero-point, thermal or spin–orbit terms, and none is a barrier."], "members": [{"member": "1.1 per nm², or 1/8 for each (1×1) cell of the unreconstructed face", "note": "Bonds cut: 6 Al–Ni and 2 Al–O. It had 1 of its 1 ligand already.", "r²SCAN+rVV10": 7.57, "RPBE": 6.17, "rev-vdW-DF2": 7.16}, {"member": "4.3 per nm², or 1/2 for each (1×1) cell of the unreconstructed face", "note": "Bonds cut: 1 Ni–Ni, 6 Al–Ni and 2 Al–O. It had 1 of its 1 ligand already.", "r²SCAN+rVV10": 8.13, "RPBE": 6.58, "rev-vdW-DF2": 7.67}, {"member": "8.7 per nm², or 1 for each (1×1) cell of the unreconstructed face", "note": "Bonds cut: 5 Al–Ni and 3 Al–O. It had none of its 1 ligand, and took 1 from other atoms. With the rest in its lowest known form it would be 8.06 eV in r²SCAN+rVV10, by a run with a doubt.", "r²SCAN+rVV10": 9.24, "RPBE": 7.59, "rev-vdW-DF2": 8.72}, {"member": "13.0 per nm², or 3/2 for each (1×1) cell of the unreconstructed face", "note": "Bonds cut: 3 Al–Ni, 4 Ni–Ni and 3 Al–O. It had 1 of its 1 ligand already. With the rest in its lowest known form it would be 8.03 eV in r²SCAN+rVV10. Its own record lists a doubt.", "r²SCAN+rVV10": 9.8, "RPBE": 8.13, "rev-vdW-DF2": 9.15}, {"member": "17.3 per nm², or 2 for each (1×1) cell of the unreconstructed face", "note": "Bonds cut: 6 Ni–Ni, 2 Al–Ni and 3 Al–O. It had none of its 1 ligand, and took 1 from other atoms. Its own record lists a doubt.", "r²SCAN+rVV10": 7.39, "RPBE": 5.65, "rev-vdW-DF2": 7.04}, {"member": "26.0 per nm², or 3 for each (1×1) cell of the unreconstructed face", "note": "Bonds cut: 6 Ni–Ni, 3 Al–Ni, 2 Ni–O and 2 Al–O. It had none of its 1 ligand, and took 1 from other atoms. Its own record lists a doubt.", "r²SCAN+rVV10": 7.5, "RPBE": 5.72, "rev-vdW-DF2": 6.89}], "agreement": {"margin": 0.03, "all methods": {"on_each_member's_sign": {"agree": 6, "disagree": 0}, "on_each_pair's_order": {"agree": 14, "disagree": 1}}, "RPBE against r²SCAN+rVV10": {"on_each_member's_sign": {"agree": 6, "disagree": 0}, "on_each_pair's_order": {"agree": 15, "disagree": 0}, "mean_difference": -1.63, "mean_absolute_difference_as_percent_of_the_mean_size": 19.7, "mean_absolute_difference_in_changes_between_members_as_percent_of_their_mean_size": 14.0}, "rev-vdW-DF2 against r²SCAN+rVV10": {"on_each_member's_sign": {"agree": 6, "disagree": 0}, "on_each_pair's_order": {"agree": 14, "disagree": 1}, "mean_difference": -0.5, "mean_absolute_difference_as_percent_of_the_mean_size": 6.0, "mean_absolute_difference_in_changes_between_members_as_percent_of_their_mean_size": 12.1}}}, {"quantity": "the energy to take off AlO(g), in eV", "methods_and_checks": ["r²SCAN+rVV10. Each value is one local removal from the lowest structure that a search found, with ligands from within 5 Å. What stays behind was only relaxed, so a value is an upper bound, and can jump by several eV between members with the atom that was within reach and how well its hole heals. All the methods share those structures, so their agreement doesn't make such a jump a trend in etching. None has been checked against a measurement. RPBE and rev-vdW-DF2 are single points on the r²SCAN+rVV10 structures and lattice, and of those only rev-vdW-DF2 has dispersion. The cell keeps the untreated lattice, so a modified layer can be strained. Energies have no zero-point, thermal or spin–orbit terms, and none is a barrier."], "members": [{"member": "1.1 per nm², or 1/8 for each (1×1) cell of the unreconstructed face", "note": "Bonds cut: 6 Al–Ni, 1 Ni–O and 1 Al–O. It had 1 of its 1 ligand already.", "r²SCAN+rVV10": 7.01, "RPBE": 5.52, "rev-vdW-DF2": 6.2}, {"member": "4.3 per nm², or 1/2 for each (1×1) cell of the unreconstructed face", "note": "Bonds cut: 6 Al–Ni, 1 Ni–O and 2 Al–O. It had none of its 1 ligand, and took 1 from other atoms.", "r²SCAN+rVV10": 7.67, "RPBE": 5.97, "rev-vdW-DF2": 6.77}, {"member": "8.7 per nm², or 1 for each (1×1) cell of the unreconstructed face", "note": "Bonds cut: 1 Al–Ni and 2 Al–O. It had 1 of its 1 ligand already.", "r²SCAN+rVV10": 7.39, "RPBE": 6.05, "rev-vdW-DF2": 6.68}, {"member": "13.0 per nm², or 3/2 for each (1×1) cell of the unreconstructed face", "note": "Bonds cut: 4 Al–Ni and 2 Al–O. It had 1 of its 1 ligand already. Its own record lists a doubt.", "r²SCAN+rVV10": 8.74, "RPBE": 6.83, "rev-vdW-DF2": 7.71}, {"member": "17.3 per nm², or 2 for each (1×1) cell of the unreconstructed face", "note": "Bonds cut: 3 Al–Ni and 3 Al–O. It had 1 of its 1 ligand already. Its own record lists a doubt.", "r²SCAN+rVV10": 6.86, "RPBE": 5.17, "rev-vdW-DF2": 6.17}, {"member": "26.0 per nm², or 3 for each (1×1) cell of the unreconstructed face", "note": "Bonds cut: 2 Al–Ni, 1 Al–Al and 5 Al–O. It had 1 of its 1 ligand already. Its own record lists a doubt.", "r²SCAN+rVV10": 8.17, "RPBE": 6.82, "rev-vdW-DF2": 7.79}], "agreement": {"margin": 0.03, "all methods": {"on_each_member's_sign": {"agree": 6, "disagree": 0}, "on_each_pair's_order": {"agree": 12, "disagree": 2, "too_close_to_tell": 1}}, "RPBE against r²SCAN+rVV10": {"on_each_member's_sign": {"agree": 6, "disagree": 0}, "on_each_pair's_order": {"agree": 13, "disagree": 1, "too_close_to_tell": 1}, "mean_difference": -1.58, "mean_absolute_difference_as_percent_of_the_mean_size": 20.7, "mean_absolute_difference_in_changes_between_members_as_percent_of_their_mean_size": 31.2}, "rev-vdW-DF2 against r²SCAN+rVV10": {"on_each_member's_sign": {"agree": 6, "disagree": 0}, "on_each_pair's_order": {"agree": 13, "disagree": 1, "too_close_to_tell": 1}, "mean_difference": -0.753, "mean_absolute_difference_as_percent_of_the_mean_size": 9.9, "mean_absolute_difference_in_changes_between_members_as_percent_of_their_mean_size": 30.2}}}]}